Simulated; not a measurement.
{"formula": "Rb2NaHgF6", "space_group": "I4/mmm", "property": "effective masses", "method": {"name": "r²SCAN without spin–orbit coupling or phonons, as the bare bands' conductivity masses, averaged over each edge's carriers at 300 K", "program": "The DFT code and BoltzTraP2 26.3.1", "known_error": "We have no test on magnets or on bands as narrow as its holes', whose masses depend strongly on the functional, and whose real carriers often hop as small polarons."}, "notes": ["A carrier's mass is the harmonic mean over directions.", "The distance to the next band is the least at one k-point, among the states within 0.1 eV of the edge.", "A density-of-states mass is that of one band with both spins which would hold as many carriers.", "Spin–orbit coupling on its heavy atoms can change the masses markedly.", "The moments are held in their order, which a real crystal may have lost at 300 K. Another order, even of nearly the same energy, can halve or double a heavy mass.", "Coordinates of k are in the reciprocal axes of the conventional cell.", "The remaining notes are on the crystal's structure and ground state.", "r²SCAN can choose the wrong magnetic order, or give one to a crystal that really has none."], "caution": "Some of these results are doubtful; see the notes after them.", "values": {"electron_mass_mₑ": 2.3, "electron_masses_by_direction_mₑ": {"in the ab plane": 2.3, "along c": 2.3}, "electron_density_of_states_mass_mₑ": 1.8, "effective_density_of_conduction_states_at_300_K_per_cm3": 6e+19, "conduction_bottom_at": "zone-boundary point k = (0.5, 0.5, 0.5)", "distance_to_the_next_conduction_band_of_its_spin_eV": "over 5", "distance_to_the_conduction_bottom_of_the_other_spin_eV": 4.06, "hole_mass_mₑ": 5.9, "hole_masses_by_direction_mₑ": {"in the ab plane": 9.0, "along c": 3.5}, "hole_density_of_states_mass_mₑ": 5.0, "effective_density_of_valence_states_at_300_K_per_cm3": 2.8e+20, "valence_top_at": "Γ", "distance_to_the_next_valence_band_of_its_spin_eV": 0.88, "distance_to_the_valence_top_of_the_other_spin_eV": 0.23}, "structure": {"cell": {"a": 6.104, "c": 9.079}, "sites": [["Rb", "4d", 0, 0.5, 0.25], ["Na", "2a", 0, 0, 0], ["Hg", "2b", 0, 0, 0.5], ["F", "4e", 0, 0, 0.2435], ["F", "8h", 0.2581, 0.2581, 0]], "relaxed_in": "r²SCAN", "starting_structure": "a calculated one from the Alexandria database"}, "ground_state": {"method": "r²SCAN", "program": "dft", "energy_above_hull_meV_per_atom": 0, "magnetic_order": "ferromagnetic", "kind_of_order_is_decided_in_this_method": false}, "notes_on_the_results": {"notes": ["Electrons, whose edge lies at the zone-boundary point k = (0.5, 0.5, 0.5): 2.26 mₑ in the ab plane and 2.28 along c, with a harmonic mean of 2.27. Their density-of-states mass, that of one band with both spins which would hold as many carriers as all their valleys do, is 1.79 mₑ. At the edge's own wavevector, the next band of its spin lies 5.59 eV higher. Among the states within 0.1 eV of the edge, that vertical distance falls to about 5.31 eV. The other spin's edge lies about 4.06 eV higher.", "The gap of these bands, 0.17 eV, is well under HSE06's, 1.32, so their edges may be other states than the real ones, or have other shapes.", "The remaining notes are on the crystal's structure and ground state.", "The crystal's relaxation began in space group Fm-3m with 10 atoms in the primitive cell, and didn't keep that symmetry.", "The magnetic order is undecided, since the lowest states are too close to rank with confidence.", "The gap depends on the order: in r²SCAN and on the same k-points, another state, with opposed spins and no net moment, has a gap that is 0.20 eV wider.", "In r²SCAN, a gap as narrow as this crystal's is often half the real one, or less."]}, "run_times": {"this_property": ["r²SCAN single point with band energies, 5 runs (10 atoms, 6×6×6 k-mesh, spin-polarised): from 7 s (bands at 40 k-points) to 31 s (bands at 320 k-points) on 16 vCPUs (AMD EPYC), summing to 79 s.", "BoltzTraP2, band interpolation and Boltzmann transport (10 atoms, 3 bands, 291 irreducible k-points): 6 s on 4 vCPUs (AMD EPYC).", "Together these used 21 vCPU-minutes."]}}